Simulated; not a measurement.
{"formula": "PdPt3S8", "space_group": "R-3m", "property": "one free layer's structure and bands, and the energy to peel it off the crystal", "method": {"name": "r²SCAN+rVV10, with HSE06 for the gap that is marked so", "program": "dft", "known_error": "In our tests its exfoliation energies lay within the wide scatter of measurements for three crystals and 35% under the one measurement for a fourth, the gaps of 11 monolayers were on average a fifth narrower than tunnelling spectra give on a substrate (which itself narrows them), and the ionisation energies of three dichalcogenides were within 0.15 eV of the usual values on a substrate, so that with the narrow gaps their affinities came out 0.4 to 0.6 eV too large, while wide-gap BN's ionisation energy was 1.5 eV too small. Those tests were all without HSE06."}, "notes": ["The layer's other figures leave out spin–orbit coupling.", "The shortest contact between the crystal's layers is S–S.", "The layer was relaxed with about 14 Å of vacuum between its images, keeping its symmetry, and wasn't tested for distortions or unstable vibrations. Its cell is converged to about 0.3% by its stress, with any steps made between relaxations in fixed cells.", "The space group and the ground state are the bulk crystal's, as are the sizes of the errors in the later notes, though their warnings about the method hold for the layer too."], "caution": "Some of these results are doubtful; see the notes after them.", "structure": {"free_layer": {"layer_group_in_its_standard_setting": "p-3m1", "cell": {"a": 7.035, "b": 7.035, "gamma": 120.0}, "columns": ["element", "x", "y", "height_Å"], "atoms": [["Pd", 0.0, 0.0, 0.0], ["Pt", 0.0, 0.5, 0.0], ["Pt", 0.5, 0.0, 0.0], ["Pt", 0.5, 0.5, 0.0], ["S", 0.3342, 0.1671, -1.251], ["S", 0.8329, 0.1671, -1.251], ["S", 0.8329, 0.6658, -1.251], ["S", 0.3333, 0.6667, -1.25], ["S", 0.6667, 0.3333, 1.25], ["S", 0.1671, 0.3342, 1.251], ["S", 0.1671, 0.8329, 1.251], ["S", 0.6658, 0.8329, 1.251]], "relaxed_in": "r²SCAN+rVV10"}, "bulk_crystal": {"cell": {"a": 7.046, "c": 16.555}, "sites": [["Pd", "3a", 0, 0, 0], ["Pt", "9e", 0.5, 0, 0], ["S", "6c", 0, 0, 0.2581], ["S", "18h", 0.1662, 0.8338, 0.5913]], "relaxed_in": "r²SCAN+rVV10", "starting_structure": "a calculated one from the Alexandria database"}}, "values": {"exfoliation_energy_meV_per_Å2": 19.7, "exfoliation_energy_meV_per_atom": 71, "exfoliation_energy_from_a_better_stacking_meV_per_Å2": 22.0, "layer_band_gap_eV": 1.43, "layer_gap_is_direct": false, "layer_least_direct_gap_eV": 1.59, "layer_valence_top_at": "K", "layer_conduction_bottom_at": "M", "layer_band_gap_hse06_eV": 1.99, "layer_band_gap_with_spin_orbit_eV": 1.38, "layer_ionisation_energy_eV": 6.64, "layer_electron_affinity_eV": 5.21, "layer_magnetic_order": "none", "layer_thickness_between_outermost_nuclei_Å": 2.5, "layer_strain_when_freed_percent": -0.2, "layer_spacing_in_the_crystal_Å": 5.52, "shortest_contact_between_layers_Å": 3.64}, "ground_state": {"method": "r²SCAN+rVV10", "program": "dft", "energy_above_hull_meV_per_atom": 34, "magnetic_order": "none"}, "notes_on_the_results": {"notes": ["By an estimate from runs of rigid layers, the crystal would gain 2.3 meV/Å² by sliding its layers to another stacking.", "Where the edges lie is less sure than the gap, since other valleys may come close.", "In HSE06, by the DFT code, at the same positions and without spin–orbit coupling, the layer's gap is 1.99 eV, indirect by 0.20 eV. The crystal's gap in HSE06 is 0.99 eV.", "In the DFT code's r²SCAN+rVV10, the layer's gap is 1.38 eV with spin–orbit coupling and 1.43 eV without.", "The remaining notes are on the crystal's structure and ground state.", "The crystal's relaxation began in space group C2/m with 12 atoms in the primitive cell, and ended within 0.03 Å of the higher symmetry of space group R-3m.", "At its size, the gap in r²SCAN+rVV10 is typically 20 to 40% too narrow, by our tests, and can be under half the real one."]}, "run_times": {"this_property": ["r²SCAN+rVV10 single point, 8 runs (12 atoms, 175 k-points): 8 to 14 s each on 16 vCPUs (AMD EPYC), summing to 91 s.", "r²SCAN+rVV10 single point, 3 runs (12 atoms, cell with vacuum): from 8 s (9 k-points) to 14 s (25 k-points) on 4 vCPUs (AMD EPYC), summing to 32 s.", "r²SCAN+rVV10 relaxation in a fixed cell, 3 runs (12 atoms, 25 k-points, cell with vacuum): from 8 s to 10 s (both of those: 4 steps) on 16 vCPUs (AMD EPYC), summing to 27 s.", "r²SCAN+rVV10 single point with band energies, 2 runs (12 atoms, 16 k-points, bands at 15 k-points, cell with vacuum): 15 to 16 s each on 4 vCPUs (AMD EPYC).", "r²SCAN+rVV10 single point with band energies, 2 runs (12 atoms, 16 k-points, bands at 16 k-points, cell with vacuum): 9 to 11 s each on 16 vCPUs (AMD EPYC).", "HSE06 single point with band energies (12 atoms, 36 k-points, bands at 2 k-points, cell with vacuum): 36 s on 32 vCPUs (AMD EPYC).", "HSE06 single point with band energies (12 atoms, 4×4×4 k-mesh, bands at 4 k-points): 39 s on 16 vCPUs (AMD EPYC).", "HSE06 single point (12 atoms, 4×4×4 k-mesh): 63 s on 16 vCPUs (AMD EPYC).", "r²SCAN+rVV10+SOC single point with band energies (12 atoms, 9 k-points, bands at 11 k-points, cell with vacuum): 13 s on 16 vCPUs (AMD EPYC).", "Together these used 91 vCPU-minutes."]}}